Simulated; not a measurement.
{"formula": "La6CP2Se3", "space_group": "C2/m", "property": "electric field gradients and quadrupole couplings", "method": {"name": "r²SCAN+rVV10", "program": "dft", "known_error": "In our tests on 74 crystals, 83 quadrupole couplings of various elements lay typically 10% from the measured ones, and within 25% four times in five, though small ones can be far off."}, "notes": ["The gradients are for atoms at rest. Vzz is the tensor's principal value of largest size. A coupling is the size of eQVzz/h, for the isotope's tabulated quadrupole moment Q (Stone, IAEA, INDC(NDS)-0833, 2021). A site's number counts its element's sites in the structure's order."], "caution": "Some of these results are doubtful; see the notes after them.", "structure": {"cell": {"a": 18.541, "b": 4.184, "c": 8.576, "beta": 104.52}, "sites": [["La", "4i", 0.152, 0, 0.0841], ["La", "4i", 0.1688, 0, 0.5763], ["La", "4i", 0.4989, 0, 0.782], ["C", "2a", 0, 0, 0], ["P", "4i", 0.3344, 0, 0.667], ["Se", "2c", 0, 0, 0.5], ["Se", "4i", 0.3301, 0, 0.1644]], "relaxed_in": "r²SCAN+rVV10", "starting_structure": "a calculated one from the Alexandria database"}, "values": {"sites": {"La1": {"Vzz_1e21_V_per_m2": -1.02, "asymmetry": 0.34, "Vzz_axis": "towards a neighbouring C", "isotope": "139La", "quadrupole_coupling_size_MHz": 5.08, "highest_NQR_line_MHz": 1.08}, "La2": {"Vzz_1e21_V_per_m2": -0.59, "asymmetry": 0.71, "Vzz_axis": "at 45° to its shortest bond (to P)", "isotope": "139La", "quadrupole_coupling_size_MHz": 2.92, "highest_NQR_line_MHz": 0.592}, "La3": {"Vzz_1e21_V_per_m2": -1.4, "asymmetry": 0.15, "Vzz_axis": "along b", "isotope": "139La", "quadrupole_coupling_size_MHz": 6.96, "highest_NQR_line_MHz": 1.49}, "C": {"Vzz_1e21_V_per_m2": -0.27, "asymmetry": 0.93}, "P": {"Vzz_1e21_V_per_m2": 0.48, "asymmetry": 0.11}, "Se1": {"Vzz_1e21_V_per_m2": -2.32, "asymmetry": 0.58}, "Se2": {"Vzz_1e21_V_per_m2": 1.05, "asymmetry": 0.25}}}, "ground_state": {"method": "r²SCAN+rVV10", "program": "dft", "energy_above_hull_meV_per_atom": 28, "magnetic_order": "none"}, "notes_on_the_results": {"notes": ["At La1, a coarser mesh of k-points changes the gradient by 6%.", "At La2, a coarser mesh of k-points changes the gradient by 15%.", "At C, P, Se1 and Se2, a coarser mesh of k-points may change the gradient by up to a quarter, or by 0.04 × 10²¹ V/m² where it is small.", "Where the asymmetry is near 1, Vzz's sign and axis say little."]}, "run_times": {"this_property": ["r²SCAN+rVV10 single point with electric field gradients, 2 runs (12 atoms): 19 s (288 k-points) and 30 s (600 k-points) on 16 vCPUs (AMD EPYC)."]}}